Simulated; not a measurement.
{"formula": "K2NaO(NO2)", "space_group": "I4cm", "property": "spin–orbit splittings at the band edges", "method": {"name": "r²SCAN with spin–orbit coupling", "program": "dft", "known_error": "In our tests on 11 semiconductors with no atom heavier than tellurium, r²SCAN's split-off energies were typically 5% under the measured ones (in Carrier and Wei, arXiv:cond-mat/0403409), while its gaps are usually too narrow, and its spin splittings have had only one test against measurement (Sakano et al., arXiv:1205.3005)."}, "notes": ["The bands, and so the gap, were made self-consistent with spin–orbit coupling, with no atom moved.", "Coordinates of k are in the reciprocal axes of the conventional cell."], "values": {"r²SCAN_gap_without_the_coupling_eV": 0.73, "r²SCAN_gap_with_the_coupling_eV": 0.72, "valence_top_at": "near k = (0, 0, 0.92)", "conduction_bottom_at": "zone-boundary point k = (0.5, 0.5, 0)", "valence_spin_splitting_meV": 0, "valence_spin_splitting_coefficient_α_eV_Å": "under 0.05", "conduction_spin_splitting_meV": 0, "conduction_spin_splitting_coefficient_α_eV_Å": "under 0.05"}, "structure": {"cell": {"a": 7.344, "c": 9.006}, "sites": [["K", "8c", 0.1991, 0.6991, 0], ["Na", "4a", 0, 0, 0.2388], ["N", "4b", 0.5, 0, 0.2792], ["O", "4a", 0, 0, 0.4875], ["O", "8c", 0.1027, 0.6027, 0.704]], "relaxed_in": "r²SCAN", "starting_structure": "a calculated one, made by putting other elements into a structure from the Materials Project or the Crystallography Open Database and relaxing it with the learned potential PET-OMat"}, "ground_state": {"method": "r²SCAN", "program": "dft", "energy_above_hull_meV_per_atom": 55, "magnetic_order": "none"}, "notes_on_the_results": {"notes": ["Without the coupling, neither edge is a threefold level that lies clear of the other bands, so no split-off energy is given.", "Spins at the valence edge: the band's two branches lie within 1 meV of each other. Near the zone-boundary point k = (0, 0, 1) they have no splitting that is linear in k, or one with a coefficient under 0.05 eV Å.", "Spins at the conduction edge: the band's two branches lie within 1 meV of each other. Near the zone-boundary point k = (0.5, 0.5, 0) they have no splitting that is linear in k, or one with a coefficient under 0.05 eV Å.", "The remaining notes are on the crystal's structure and ground state.", "At its size, the gap in r²SCAN is typically 20 to 40% too narrow, by our tests, and can be under half the real one."]}, "run_times": {"this_property": ["r²SCAN+SOC single point with band energies (14 atoms, 75 k-points, with a search for the band edges over many further k-points): 43 s on 16 vCPUs (Intel Xeon)."]}}